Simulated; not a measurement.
{"formula": "Ti3Cu3O", "space_group": "Fd-3m", "property": "pair of antisites", "of": {"defect": "Cu and Ti on each other's sites", "charge": 0}, "method": {"name": "r²SCAN supercell, relaxed in a fixed cell", "program": "dft", "known_error": "It wasn't checked against measurement; in our tests larger cells changed it by up to 0.52 eV, and may change it by more where the two atoms aren't neighbours or leave their sites."}, "notes": ["Two nearby atoms of unlike elements, from among Cu and Ti, were exchanged in a ferromagnetic supercell of 112 atoms that repeats every 11.2 Å, and all atoms were relaxed in the fixed cell.", "An element's sites are numbered in the order in which the structure lists them.", "The remaining notes are on the crystal's structure and ground state.", "r²SCAN binds monovalent Cu in oxides too weakly against divalent Cu and the metal, by about 0.1 eV for each Cu atom in our test against measurement. So it makes Cu₂O unstable against CuO and Cu, though the real one is stable."], "caution": "The crystal's structure or ground state is in some doubt; see the notes after the results.", "structure": {"origin_choice": 2, "cell": {"a": 11.167}, "sites": [["Ti", "48f", 0.4389, 0.125, 0.125], ["Cu", "16c", 0, 0, 0], ["Cu", "32e", 0.2087, 0.2087, 0.2087], ["O", "16d", 0.5, 0.5, 0.5]], "relaxed_in": "r²SCAN", "starting_structure": "a measured one from the Crystallography Open Database"}, "values": {"energy_to_exchange_two_nearby_atoms_eV": 1.42}, "ground_state": {"method": "r²SCAN", "program": "dft", "energy_above_hull_meV_per_atom": 5, "magnetic_order": "ferromagnetic"}, "notes_on_the_results": {"notes": ["The cheapest pair is Cu1–Ti (2.89 Å), whose exchange takes 1.42 eV.", "The mean distance to the atoms that were nearest to each site goes from 2.42 to 2.46 Å with Ti on Cu1's site (6 Cu) and from 2.09 to 2.45 Å with Cu on Ti's site (2 O).", "It changes the crystal's net moment by −1.66 μB.", "A learned potential (PET-OMat) gave DFT its first guesses, and found no other low minimum by pushing the atoms around this pair, leaving aside any in which it goes back. Also relaxed: Cu2–Ti (2.89 Å), 0.07 eV higher; Cu2–Ti (2.64 Å), 0.30 eV higher. Part of that comparison is only on the relaxation's coarser k-points.", "The remaining notes are on the crystal's structure and ground state.", "DFT often gives a metal weak moments that the real one lacks, so this one's may not be real."]}, "run_times": {"this_property": ["Choice of a supercell: 2 s on 16 vCPUs (AMD EPYC).", "The learned potential PET-OMat, relaxations of a supercell with an antisite pair (112 atoms, 3 defect positions): 39 s on 16 vCPUs (Intel Xeon).", "r²SCAN relaxation in a fixed cell, 4 runs (112 atoms, 3×3×3 k-mesh, spin-polarised): from 7.1 min (4 steps) to 8.5 min (5 steps) on 16 vCPUs (AMD EPYC), summing to 31 min.", "r²SCAN single point, 12 runs (112 atoms, 3×3×3 k-mesh, spin-polarised): 5.5 to 7.1 min each on 16 vCPUs (AMD EPYC), summing to 76 min.", "r²SCAN single point, 2 runs (112 atoms, 108 k-points, spin-polarised): 9.7 to 11 min each on 32 vCPUs (AMD EPYC).", "r²SCAN single point, 2 runs (28 atoms, spin-polarised): 22 s (108 k-points) and 24 s (432 k-points) on 16 vCPUs (AMD EPYC).", "Together these used 40 vCPU-hours.", "Its runs, timed or not, include those on the perfect crystal."]}}